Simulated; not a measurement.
{"series": "Al in place of In at the dislocations of InP", "what_changes": "the dislocation", "about": "These values are gathered from the members' own records, and the series may have further members that aren't given here. A pair of members is compared in the methods that have both. The methods disagree on it if two put it in opposite orders, each by more than any stated margin, and it's otherwise too close to tell if one is within that margin. Signs are counted likewise. A percentage is null where the mean size is within the margin. Agreement between methods doesn't show that they're right.", "quantities": [{"quantity": "the binding energy at the best place found, with the Fermi level at mid-gap unless a note says otherwise, in eV (positive for attraction)", "methods_and_checks": ["Plane-wave PAW DFT, on periodic arrays of dislocations 1 to 4 nm apart. r²SCAN relaxed the structures, and the other methods are single points. This kind of calculation missed its small check against measurements. In Si, r²SCAN binds neutral O 44% and neutral B 90% more strongly than measured, and neutral Au 53% more weakly, though measurements average over sites. A weaker check of sites, mostly against images of nitride alloys, passed with 9 of 10: in eight cases in GaN, AlN and diamond (four from one experiment) r²SCAN puts the solute on the observed side of the core, as its size alone would, and in GaN it picks the dislocation that gathers more Al, but not the one that gathers more Mg. Binding energies in other hosts, and the charge levels, are unchecked."], "members": [{"member": "30° Shockley partial (In core)", "note": "Its Fermi level is 65% of the way up the gap.", "r²SCAN": 0.13, "HSE06": 0.14, "dielectric-dependent r²SCAN hybrid": 0.14}, {"member": "30° Shockley partial (P core)", "r²SCAN": 0.15, "HSE06": 0.15, "dielectric-dependent r²SCAN hybrid": 0.15}, {"member": "90° Shockley partial (In core; double period)", "note": "Its Fermi level is 64% of the way up the gap.", "r²SCAN": 0.16, "HSE06": 0.17, "dielectric-dependent r²SCAN hybrid": 0.17}, {"member": "90° Shockley partial (P core; double period)", "r²SCAN": 0.19, "HSE06": 0.2, "dielectric-dependent r²SCAN hybrid": 0.19}, {"member": "perfect 60° dislocation (In core)", "r²SCAN": 0.27, "HSE06": 0.28, "dielectric-dependent r²SCAN hybrid": 0.28}, {"member": "perfect 60° dislocation (P core)", "note": "Its Fermi level is 63% of the way up the gap.", "r²SCAN": 0.18, "HSE06": 0.21, "dielectric-dependent r²SCAN hybrid": 0.2}, {"member": "Lomer edge dislocation (In core)", "note": "Its record lists doubts.", "r²SCAN": 0.41, "HSE06": 0.43, "dielectric-dependent r²SCAN hybrid": 0.42}, {"member": "Lomer edge dislocation (P core)", "note": "Its record lists doubts.", "r²SCAN": 0.48, "HSE06": 0.49, "dielectric-dependent r²SCAN hybrid": 0.49}, {"member": "perfect screw dislocation (glide set)", "r²SCAN": 0.03, "HSE06": 0.04, "dielectric-dependent r²SCAN hybrid": 0.03}], "agreement": {"margin": 0.03, "all methods": {"on_each_member's_sign": {"agree": 8, "disagree": 0, "too_close_to_tell": 1}, "on_each_pair's_order": {"agree": 29, "disagree": 0, "too_close_to_tell": 7}}, "HSE06 against r²SCAN": {"on_each_member's_sign": {"agree": 8, "disagree": 0, "too_close_to_tell": 1}, "on_each_pair's_order": {"agree": 29, "disagree": 0, "too_close_to_tell": 7}, "mean_difference": 0.0122, "mean_absolute_difference_as_percent_of_the_mean_size": 5.5, "mean_absolute_difference_in_changes_between_members_as_percent_of_their_mean_size": 5.2}, "dielectric-dependent r²SCAN hybrid against r²SCAN": {"on_each_member's_sign": {"agree": 8, "disagree": 0, "too_close_to_tell": 1}, "on_each_pair's_order": {"agree": 29, "disagree": 0, "too_close_to_tell": 7}, "mean_difference": 0.00778, "mean_absolute_difference_as_percent_of_the_mean_size": 3.5, "mean_absolute_difference_in_changes_between_members_as_percent_of_their_mean_size": 4.5}}}]}